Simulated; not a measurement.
{"formula": "ZnInGaO4", "space_group": "R3m", "property": "point defect", "of": {"defect": "Yb on In's site"}, "method": {"name": "HSE06 supercell at one k-point, with the atoms held where r²SCAN left them after a search in PBEsol, and corrected for its size", "program": "VASP 6.6.1, with our DFT code for the band gap and the permittivities, and pydefect 0.10.1 for the correction", "known_error": "Levels of a 4f shell weren't checked against measurement, but in r²SCAN Eu's lay 1.1 and 2.9 eV nearer the valence band, in two crystals, than an empirical model of spectra puts them."}, "notes": ["Charges from +1 to −1 were calculated, in a supercell of 63 atoms whose images lie 9.9 Å apart. There, at one mean-value k-point, away from Γ, VASP relaxed seven defect structures with PBEsol, and then, with r²SCAN, the best at each charge that the defect held. A relaxation stops, often at its first step in the second functional, once it is predicted to gain under 4 meV more in the first or 8 meV in the second, and that gain is counted. One that runs out of steps may have up to 50 meV left. The size correction (after Kumagai and Oba) uses a static permittivity of 9.4 to 13.0 by axis.", "VASP then ran HSE06 on one of the defect's structures and on the perfect cell, with the atoms held. Those are the states that were stable in r²SCAN or might become so, and the hybrid hasn't tested any other charge. The valence-band top is the perfect cell's highest level, moved by r²SCAN's step from its k-point to the true top, and the gap of 3.0 eV is HSE06's by our DFT code.", "Where Yb has a partly filled d or f shell, its levels are less sure, since its structures and spins are r²SCAN's, and a hybrid too can misplace such a shell. Spin–orbit coupling is left out, though it is strong in the f shell of Yb.", "Only the nearest neighbours are listed, so longer bonds may be left out.", "The remaining notes are on the crystal's structure and ground state.", "The gap of an oxide of Zn, Cd, In or tetravalent Sn in r²SCAN is often half the real one."], "caution": "Some of these results are doubtful; see the notes after them.", "values": {"host_band_gap_eV": 3.01, "stable_charges": [0], "transition_levels": []}, "structure": {"cell": {"a": 3.311, "c": 25.763}, "sites": [["Zn", "3a", 0, 0, 0], ["In", "3a", 0, 0, 0.2157], ["Ga", "3a", 0, 0, 0.4316], ["O", "3a", 0, 0, 0.0978], ["O", "3a", 0, 0, 0.3553], ["O", "3a", 0, 0, 0.5074], ["O", "3a", 0, 0, 0.9235]], "relaxed_in": "r²SCAN", "starting_structure": "a calculated one from the Materials Project"}, "ground_state": {"method": "r²SCAN", "program": "our DFT code", "energy_above_hull_meV_per_atom": 22, "magnetic_order": "none"}, "notes_on_the_results": {"notes": ["The defect is neutral at every Fermi level, with no level found in the gap. No positive state was found to be stable in the gap. No negative state was found to be stable in the gap.", "Counting from the valence-band top, the study from r²SCAN's energies, in the same gap, has no level in the gap.", "At a charge of 0, with one unpaired electron and 98% of the atoms' spin on one Yb, it has 7 O at 2.23 to 2.71 Å, where In had 6 O at 2.19 Å.", "HSE06 often makes so wide a gap too narrow, by a few tenths of an eV or, in the widest, by over 2 eV, so levels may lie further from one edge or both than is given, and one just inside the true gap may be missed."]}, "run_times": {"this_property": ["Our DFT code, r²SCAN single point (7 atoms, 121 k-points): 3 s on 4 vCPUs (AMD EPYC).", "Our DFT code, HSE06 single point with band energies (7 atoms, 121 k-points, bands at 2 k-points): 34 s on 16 vCPUs (AMD EPYC).", "Our DFT code, r²SCAN single point with band energies (7 atoms, 432 k-points, bands at 4 k-points): 10 s on 4 vCPUs (Intel Xeon).", "Our DFT code, r²SCAN DFPT Γ-point phonons, permittivity and Born charges with their ground state (7 atoms, 256 k-points, 256-point k-mesh for the field's response in a reduced basis): 5.9 min on 16 vCPUs (Intel Xeon).", "pydefect, finite-size charge corrections, 7 runs: 1 to 2 s each on 4 vCPUs, summing to 12 s.", "Its runs, timed or not, include those on the perfect crystal, and the semilocal search for the defect's structures."]}}